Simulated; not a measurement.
{"formula": "La2Pd3Ga5", "space_group": "Ibam", "property": "electric field gradients and quadrupole couplings", "method": {"name": "r²SCAN", "program": "our DFT code", "known_error": "In our tests on 74 crystals, 83 quadrupole couplings of various elements lay typically 10% from the measured ones, and within 25% four times in five, though small ones can be far off."}, "notes": ["The gradients are for atoms at rest. Vzz is the tensor's principal value of largest size. A coupling is the size of eQVzz/h, for the isotope's tabulated quadrupole moment Q (Stone, IAEA, INDC(NDS)-0833, 2021). A site's number counts its element's sites in the structure's order."], "caution": "Some of these results are doubtful; see the notes after them.", "structure": {"cell": {"a": 10.416, "b": 12.782, "c": 5.871}, "sites": [["La", "8j", 0.2265, 0.3658, 0], ["Pd", "4a", 0, 0, 0.25], ["Pd", "8j", 0.1023, 0.6405, 0], ["Ga", "4b", 0.5, 0, 0.25], ["Ga", "8g", 0, 0.2151, 0.25], ["Ga", "8j", 0.1567, 0.1022, 0]], "relaxed_in": "r²SCAN", "starting_structure": "a calculated one from the Alexandria database"}, "values": {"sites": {"La": {"Vzz_1e21_V_per_m2": 1.48, "asymmetry": 0.82, "isotope": "139La", "quadrupole_coupling_size_MHz": 7.37, "highest_NQR_line_MHz": 1.47}, "Pd1": {"Vzz_1e21_V_per_m2": 1.83, "asymmetry": 0.16, "isotope": "105Pd", "quadrupole_coupling_size_MHz": 29.1, "highest_NQR_line_MHz": 8.7}, "Pd2": {"Vzz_1e21_V_per_m2": 6.93, "asymmetry": 0.18, "isotope": "105Pd", "quadrupole_coupling_size_MHz": 111, "highest_NQR_line_MHz": 33.0}, "Ga1": {"Vzz_1e21_V_per_m2": -6.55, "asymmetry": 0.25, "Vzz_axis": "along b", "isotope": "69Ga", "quadrupole_coupling_size_MHz": 27.1, "highest_NQR_line_MHz": 13.7}, "Ga2": {"Vzz_1e21_V_per_m2": 4.22, "asymmetry": 0.15, "Vzz_axis": "along c", "isotope": "69Ga", "quadrupole_coupling_size_MHz": 17.5, "highest_NQR_line_MHz": 8.76}, "Ga3": {"Vzz_1e21_V_per_m2": -4.08, "asymmetry": 0.43, "Vzz_axis": "at 20° to its shortest bond (to Pd)", "isotope": "69Ga", "quadrupole_coupling_size_MHz": 16.9, "highest_NQR_line_MHz": 8.7}}}, "ground_state": {"method": "r²SCAN", "program": "our DFT code", "energy_above_hull_meV_per_atom": 0, "magnetic_order": "none"}, "notes_on_the_results": {"notes": ["By Löwdin's projections, Ga1's p orbital along the axis of Vzz holds 0.81 electrons, and the two across it 0.68 each on average; Ga2's p orbital along the axis of Vzz holds 0.66 electrons, and the two across it 0.78 each on average; Ga3's p orbital along the axis of Vzz holds 0.81 electrons, and the two across it 0.73 each on average. These counts move charge from anions to cations, so they compare only between sites with like neighbours, and to about 0.03 electron. In our tests an imbalance of under 0.2 electron followed the gradient poorly.", "The gradient at Pd1 and Pd2 is what is left of large parts that cancel. In our repeats of gradients over 0.3 × 10²¹ V/m² that passed our other checks, our DFT code's and VASP's sizes differed by over a quarter at 3 of 36 sites of Pd and 12 of 55 of Pt.", "At La, Pd1 and Pd2, a coarser mesh of k-points may change the gradient by up to a quarter, or by 0.04 × 10²¹ V/m² where it is small.", "Where the asymmetry is near 1, Vzz's sign and axis say little."]}, "run_times": {"this_property": ["Our DFT code, r²SCAN single point with electric field gradients, 2 runs (20 atoms): 30 s (288 k-points) and 36 s (540 k-points) on 16 vCPUs (AMD EPYC).", "Our DFT code, r²SCAN single point (20 atoms, 288 k-points): 49 s on 16 vCPUs (Intel Xeon).", "Together these used 31 vCPU-minutes."]}}